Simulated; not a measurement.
{"formula": "Ba3Rh2HfO9", "space_group": "P-3m1", "property": "lattice thermal conductivity", "of": {"temperature_K": 300}, "method": {"name": "the phonons' Boltzmann equation with three-phonon, four-phonon and isotope scattering but none by electrons or spins, and wave-like tunnelling between branches, on forces from r²SCAN", "program": "The DFT code, phono3py 4.13 and FourPhonon 1.3, with our own scripts for the force constants", "known_error": "In our test on six metals, against the lattice's part in published calculations that have the electrons' scattering, three came within 15% and three were about 2 to 4 times too high, and four carbides and nitrides that we checked for their high values were 4 to 9 times too high."}, "notes": ["The crystal is taken as perfectly ordered, and any mixing of its elements on one kind of site, as in a solid solution, would usually lower the conductivity, and greatly if their masses differ widely.", "The conductivity is a mean over directions, for the perfect lattice as it is at 0 K, whether or not that survives to this temperature.", "The force constants were fitted to the forces in 84 randomly displaced supercells, without the long-range forces of Born charges, which need a gap.", "The forces are those of the ferromagnetic state that was calculated, at 0 K. Heat that the spins carry is left out, and so is their scattering of phonons. That scattering would lower the lattice's part, above all where the spins are disordered.", "In r²SCAN the crystal has no gap, or one of under 0.1 eV. Heat that electrons carry, which is most of a good metal's, is left out, and so is their scattering of phonons. In our test, InAs, InSb and black phosphorus, whose calculated gaps are under 0.1 eV, came within 13% of their measured conductivities. Cu, TiC and θ-TaN came within 15% of the lattice's part in published calculations that have that scattering, but W was 4 times as high. Al was about 2 to 3.5 times as high as published even without it. TiN, HfN, TaC and NbC, which were checked for their high values, were 4 to 9 times as high as published lattice parts.", "The strongest bonds set the cubic forces' share, which says little of a loosely held atom.", "The carriers' medians are weighted by the heat that each mode carries, and that of the free path needn't be the product of the other two. These medians follow whichever modes still carry the heat, so more scattering can raise them.", "Branches are counted from the lowest at each wavevector.", "The phonons' mesh has 567 wavevectors, and a listed mode's share of the heat is that of all its equivalent wavevectors together. The modes nearest Γ also stand for the longer waves that the mesh misses, so their shares, and those of the lowest frequencies, depend on the mesh.", "Tunnelling between branches is in the conductivity, and is left out of the shares of the heat and of the medians.", "An element's sites are numbered in the order in which the structure lists them.", "The heat capacity and the diffusivity too are the vibrations' alone.", "The supercells' electrons are smeared by 0.2 eV, which weakens any anomaly that comes from the Fermi surface.", "Wavevectors q are in the reciprocal axes of the conventional cell.", "The values leave out spin–orbit coupling.", "The remaining notes are on the crystal's structure and ground state.", "Without a U, r²SCAN can turn an insulating oxide or halide with moments into a metal.", "The magnetic orders were compared without spin–orbit coupling, which is strong on Rh, and can change which is lowest.", "r²SCAN can give a metal moments that are too large, or that the real one lacks, and can choose the wrong order."], "caution": "The crystal's structure or ground state is in some doubt; see the notes after the results.", "values": {"conductivity_W_per_m_K": 4.3, "conductivity_by_axis_W_per_m_K": {"a": 4.3, "b": 4.3, "c": 4.2}, "isotopically_pure_conductivity_W_per_m_K": 4.3, "conductivity_in_100_nm_grains_W_per_m_K": 3.0, "conductivity_by_axis_within_one_100_nm_grain_W_per_m_K": {"a": 3.1, "b": 3.1, "c": 2.7}, "frequency_below_which_heat_is_carried_in_100_nm_grains_cm-1": {"50%": 74, "90%": 284}, "percent_of_heat_by_the_lowest_three_branches_in_100_nm_grains": 65, "lattice_thermal_diffusivity_mm2_per_s": 1.6, "isochoric_heat_capacity_MJ_per_m3_K": 2.59, "heat_carriers": {"median_free_path_nm": 37, "median_speed_km_per_s": 3.1, "median_lifetime_ps": 11, "percent_of_heat_capacity_that_carries_half_the_heat": 0.56}, "frequency_below_which_heat_is_carried_cm-1": {"50%": 59, "90%": 190}, "percent_of_heat_by_frequency_cm-1": {"0 to 50": 41, "50 to 100": 37, "100 to 150": 7, "150 to 200": 6, "200 to 250": 2, "250 to 300": 2, "300 to 350": 3, "over 350": 2}, "percent_of_heat_by_branch": {"1": 22, "2": 24, "3": 30, "4": 1, "5": 1, "6": 0, "7 to 45": 21}, "modes_that_carry_the_most_heat": [{"branch": 3, "at": "q = (1/9, 0, 0)", "equivalent_wavevectors": 6, "frequency_cm-1": 45, "speed_km_per_s": 5.8, "lifetime_ps": 25, "percent_of_heat": 8.8}, {"branch": 3, "at": "q = (0, 0, 1/7)", "equivalent_wavevectors": 2, "frequency_cm-1": 41, "speed_km_per_s": 5.9, "lifetime_ps": 41, "percent_of_heat": 4.9}, {"branch": 2, "at": "q = (1/9, 0, 0)", "equivalent_wavevectors": 6, "frequency_cm-1": 26, "speed_km_per_s": 3.4, "lifetime_ps": 34, "percent_of_heat": 4.1}, {"branch": 3, "at": "q = (1/9, 0, 1/7)", "equivalent_wavevectors": 6, "frequency_cm-1": 60, "speed_km_per_s": 5.5, "lifetime_ps": 15, "percent_of_heat": 4.0}, {"branch": 1, "at": "q = (1/9, 0, 0)", "equivalent_wavevectors": 6, "frequency_cm-1": 25, "speed_km_per_s": 3.2, "lifetime_ps": 33, "percent_of_heat": 3.6}, {"branch": 3, "at": "q = (0, 1/9, 1/7)", "equivalent_wavevectors": 6, "frequency_cm-1": 59, "speed_km_per_s": 5.2, "lifetime_ps": 15, "percent_of_heat": 3.5}, {"branch": 2, "at": "q = (1/9, 0, 1/7)", "equivalent_wavevectors": 6, "frequency_cm-1": 34, "speed_km_per_s": 3.1, "lifetime_ps": 31, "percent_of_heat": 2.7}, {"branch": 3, "at": "q = (1/9, 1/9, 1/7)", "equivalent_wavevectors": 12, "frequency_cm-1": 82, "speed_km_per_s": 4.4, "lifetime_ps": 8.4, "percent_of_heat": 2.4}], "heat_capacity_weighted_anharmonic_linewidth_percent_of_frequency": 3.5, "cubic_forces_at_classical_thermal_displacements_percent_of_harmonic": 17, "four_phonon_percent_of_heat_carrying_phonons_scattering": 11, "tunnelling_percent_of_conductivity": 9}, "structure": {"cell": {"a": 5.732, "c": 7.038}, "sites": [["Ba", "1a", 0, 0, 0], ["Ba", "2d", "1/3", "2/3", 0.3226], ["Rh", "2d", "1/3", "2/3", 0.835], ["Hf", "1b", 0, 0, 0.5], ["O", "3e", 0.5, 0, 0], ["O", "6i", 0.17, 0.83, 0.6697]], "relaxed_in": "r²SCAN", "starting_structure": "a calculated one from the Alexandria database"}, "ground_state": {"method": "r²SCAN", "program": "dft", "energy_above_hull_meV_per_atom": 39, "magnetic_order": "ferromagnetic"}, "notes_on_the_results": {"notes": ["The conductivity would be 16% higher without four-phonon scattering, and unchanged in the relaxation-time approximation.", "Our own correction for the longest sound waves, which phono3py's mesh samples poorly, gives 15% of the conductivity.", "The grains' walls are taken to scatter every phonon. The conductivity in grains includes 0.40 W/(m K) of tunnelling, which was calculated again with the walls' scattering added to the modes' widths. The values by axis within one grain include tunnelling.", "Tunnelling isn't calculated again for the mean values without four-phonon scattering and with one isotope of each element, but is held at 0.40 W/(m K).", "By the fitted force constants, the lowest optical mode at Γ is 99 cm⁻¹, moving the atoms mostly perpendicular to c, with 100% of its kinetic energy on O (90% on O1); and the lowest mode of the waves that double the cell, at A, is 65 cm⁻¹, moving the atoms mostly perpendicular to c, with 53% of its kinetic energy on Ba (53% on Ba2) and 28% on Hf. A mode can be low because its atoms are heavy, so these shares needn't show which atom is held most loosely.", "A separate calculation of its harmonic spectrum, by frozen waves, found no imaginary mode at its own wavevectors.", "The remaining notes are on the crystal's structure and ground state.", "The Rh ions lie on a symmetry axis and, by a rough count from the net moment, may have their d level partly filled. Uniform strains that split it led to no clearly lower state, but no run started from a Jahn–Teller distortion that alternates from ion to ion. So r²SCAN could have missed a gap that needs such a distortion, or an order of the orbitals or charges.", "The ground state's Fermi level lies about 0.3 eV below a gap of about 0.4 eV, with 2 holes between them for every 15 atoms."]}, "run_times": {"this_property": ["Drawing of randomly displaced supercells: 1 s on 4 vCPUs (AMD EPYC).", "r²SCAN single point, 88 runs (spin-polarised): from 40 s (45 atoms, 3×3×3 k-mesh) to 5.2 min (75 atoms, 30 k-points) on 16 vCPUs, summing to 3.0 h.", "phono3py and FourPhonon, phonon Boltzmann transport with three-phonon scattering and randomly sampled four-phonon processes, after a fit of force constants to given forces (15 atoms, 567 three-phonon q-points): 4.5 min on 16 vCPUs (AMD EPYC).", "Together these used 49 vCPU-hours."]}}